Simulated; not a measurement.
{"formula": "Lu2SeS2", "space_group": "Immm", "property": "band gap", "method": {"name": "HSE06, without phonons or spin–orbit coupling, but for the values that name the coupling", "program": "dft", "known_error": "In our tests on 150 semiconductors to which it gave 1 to 4 eV, HSE06 missed the measured gap by 0.3 eV on average, and was up to about 1 eV too narrow in ionic ones."}, "notes": ["In our tests on 16 gaps under 4 eV, HSE06 with the coupling was 0.2 eV narrower than measured on average, and it can be 1 eV narrower in an ionic crystal.", "Coordinates of k are in the reciprocal axes of the conventional cell."], "structure": {"cell": {"a": 3.907, "b": 5.263, "c": 12.258}, "sites": [["Lu", "4i", 0, 0, 0.1621], ["Se", "2b", 0, 0.5, 0.5], ["S", "4j", 0.5, 0, 0.3093]], "relaxed_in": "r²SCAN+rVV10", "starting_structure": "a calculated one, made by putting other elements into a structure from the Materials Project or the Crystallography Open Database and relaxing it with the learned potential PET-OMat"}, "values": {"band_gap_eV": 2.59, "gap_type": "indirect", "valence_top_at": "Γ", "conduction_bottom_at": "zone-boundary point k = (0, 0, 1)", "least_direct_gap_eV": 3.22, "least_direct_gap_at": "zone-boundary point k = (0, 0.5, 0.5)", "band_gap_with_spin_orbit_eV": 2.53}, "ground_state": {"method": "r²SCAN+rVV10", "program": "dft", "energy_above_hull_meV_per_atom": 4, "band_gap_eV": 2.04, "magnetic_order": "none"}, "notes_on_the_results": {"notes": ["The gap with spin–orbit coupling is HSE06's, less the 0.06 eV that the coupling takes from the gap in r²SCAN on this structure."]}, "run_times": {"this_property": ["HSE06 single point with band energies (5 atoms, 72 k-points, bands at 6 k-points): 24 s on 16 vCPUs (Intel Xeon).", "r²SCAN single point, 2 runs (5 atoms): 9 s (72 k-points) and 15 s (320 k-points) on 4 vCPUs (Intel Xeon).", "r²SCAN single point with band energies, 3 runs (5 atoms, 72 k-points): from 9 s (bands at 14 k-points) to 14 s (bands at 108 k-points) on 4 vCPUs (Intel Xeon), summing to 34 s.", "r²SCAN+SOC single point with band energies (5 atoms, 72 k-points, with a search for the band edges over many further k-points): 9 s on 16 vCPUs (Intel Xeon).", "Together these used 13 vCPU-minutes.", "Of these, the runs added for a study of the band edges with spin–orbit coupling (methods run: r²SCAN, r²SCAN+SOC) used 6.3 vCPU-minutes.", "A calculation may also rest on runs that weren't added for it."]}}